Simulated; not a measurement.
{"formula": "Fe6SnSi", "space_group": "P4/mmm", "property": "surface energy and work function", "of": {"face": "(0 0 1)", "terminations": ["2 Fe, with FeSi at 1.55 Å beneath it as cut", "FeSn, with 2 Fe at 1.83 Å beneath it as cut"]}, "method": {"name": "r²SCAN on a slab", "program": "dft", "known_error": "In our r²SCAN tests on four faces of Fe and Ni, work functions were 0.25 to 1.0 eV too low, and Fe's mean surface energy matched measurement; other magnets' are untested."}, "notes": ["The slab was started in the crystal's magnetic order, and no other was tried at the face.", "The surface stress is rough: in our test on one face of a metal, it went from 0.8 to 1.9 N/m with the mesh and the thickness.", "The moments are sizes, for each element's outermost atoms, however deep those lie. Each is within a sphere whose radius is about 0.4 of its atom's shortest bond, so a change in that bond at the face changes the value by that alone.", "The cut breaks 26.7 Fe–Fe (2.66 Å) and 26.7 Fe–Sn (2.66 Å) bonds per nm², for the two new faces together.", "The slab's two sides differ, so its energy and stress are their means, and any pair of numbers is in the order of the terminations.", "The slab is bare and stoichiometric. A learned potential (PET-OMat) chose its cut and starting positions, from which r²SCAN relaxed it, with its middle held. A reconstruction may have been missed, and no other thickness was tried.", "The values leave out spin–orbit coupling.", "The remaining notes are on the crystal's structure and ground state.", "r²SCAN puts the magnetic metals Cr, Fe and Co too low in energy beside many of their compounds, so one that has been made can seem unstable, most of all where that element is among its competing phases. r²SCAN puts grey tin, the reference for Sn, about 0.1 eV per atom too far below white tin, the metal (against the real difference in Mehl et al., arXiv:2010.07168). So a metal's formation energy can be about 0.1 eV too high for each Sn atom, as our fit to measured intermetallics also finds, with a wide scatter. That changes its energy above the hull only where elemental Sn is a competing phase.", "r²SCAN can give a metal moments that are too large, or that the real one lacks, and can choose the wrong order."], "values": {"mean_surface_energy_J_per_m2": 1.58, "work_function_eV": [4.33, 4.47], "mean_tensile_surface_stress_averaged_over_directions_N_per_m": 1.5, "outer_atoms_move_out_from_slab_middle_A": [{"Fe": 0.0}, {"Fe": -0.45, "Sn": 0.07}], "moment_within_spheres_of_topmost_atoms_μB": [{"Fe": 3.04}, {"Fe": 2.77}], "their_moment_within_spheres_in_the_crystal_μB": [{"Fe": 2.6}, {"Fe": 2.76}]}, "structure": {"cell": {"a": 3.873, "c": 6.744}, "sites": [["Fe", "1a", 0, 0, 0], ["Fe", "1d", 0.5, 0.5, 0.5], ["Fe", "4i", 0, 0.5, 0.229], ["Sn", "1b", 0, 0, 0.5], ["Si", "1c", 0.5, 0.5, 0]], "relaxed_in": "r²SCAN", "starting_structure": "a calculated one from the Open Quantum Materials Database", "slab": {"atoms": 16, "thickness_A": 13.5, "surface_cell": {"a": 3.87, "b": 3.87, "gamma": 90.0}}}, "ground_state": {"method": "r²SCAN", "program": "dft", "energy_above_hull_meV_per_atom": 95, "magnetic_order": "ferromagnetic"}, "run_times": {"this_property": ["The learned potential PET-OMat, first guess at the structure, which DFT may not use (8 atoms): 10 s on 4 vCPUs (AMD EPYC).", "The learned potential PET-OMat, screening and relaxations of candidate slabs, 4 runs (at most 96 atoms): from 26 s (1 face) to 3.2 min (13 faces) on 16 vCPUs (AMD EPYC), summing to 5.9 min.", "r²SCAN relaxation in a fixed cell, 4 runs (spin-polarised, cell with vacuum): from 34 s (16 atoms, 100 k-points, 5 steps) to 5.8 min (64 atoms, 25 k-points, 6 steps) on 16 vCPUs (AMD EPYC), summing to 10 min.", "r²SCAN single point, 8 runs (spin-polarised): from 22 s (8 atoms, 1,960 k-points) to 5.6 min (64 atoms, 49 k-points, cell with vacuum) on 16 vCPUs (AMD EPYC), summing to 12 min.", "Together these used 7.6 vCPU-hours.", "These runs were for 4 cuts of its faces together."]}}